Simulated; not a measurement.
{"formula": "Sc2GeN", "space_group": "R-3m", "property": "vacancy", "of": {"defect": "Ge vacancy", "charge": 0}, "method": {"name": "r²SCAN supercell, relaxed in a fixed cell", "program": "dft", "known_error": "In 25 pure metals the vacancy's energy was 0.3 eV from the measured one on average and up to 1.1 eV off; no alloy or metallic compound was checked, and of magnetic compounds only two oxides, whose O vacancies were 0.3 and 0.9 eV too high."}, "notes": ["It is in a supercell of 48 atoms that repeats every 9.5 Å.", "In the compound the chemical potential of Ge is at most its element's, and wherever it is lower, the vacancy costs less by as much."], "caution": "Some of these results are doubtful; see the notes after them.", "structure": {"cell": {"a": 3.245, "c": 20.168}, "sites": [["Sc", "6c", 0, 0, 0.2271], ["Ge", "3a", 0, 0, 0], ["N", "3b", 0, 0, 0.5]], "relaxed_in": "r²SCAN", "starting_structure": "a guess, made by putting other elements into a known structure and scaling its cell"}, "values": {"formation_energy_with_its_atom_put_in_its_element_eV": 1.79, "the_same_with_no_atom_moved_eV": 1.96, "element_as": "Ge (space group Fd-3m)", "change_of_net_moment_muB": null}, "ground_state": {"method": "r²SCAN", "program": "dft", "energy_above_hull_meV_per_atom": 115, "magnetic_order": "none"}, "notes_on_the_results": {"notes": ["Relaxing moves the nearest atoms: 6 Sc by 0.04 Å outwards; 6 Ge by 0.16 Å inwards on average.", "One Ge lies 6.5 Å away, about as far as the supercell reaches, yet its bond to one Ge, which is 6.5 Å from the defect, goes from 3.20 to 3.00 Å. So the distortion may be that of the defect and its copies together, and a lone one's may differ. A learned potential (PET-OMat) gave DFT its first guess, and found no other low minimum by pushing the atoms around this vacancy.", "It came out with a moment of 0.7 μB, which isn't settled, since r²SCAN gives false moments to some non-magnetic metals."]}, "run_times": {"this_property": ["The learned potential PET-OMat, relaxations of a supercell with a vacancy (47 atoms, 1 defect position): 35 s on 16 vCPUs (AMD EPYC).", "r²SCAN relaxation in a fixed cell, 3 runs (24 k-points): from 18 s (48 atoms, 4 steps) to 53 s (47 atoms, spin-polarised, 5 steps) on 16 vCPUs (AMD EPYC), summing to 96 s.", "r²SCAN single point, 5 runs: from 24 s (47 atoms, 24 k-points, spin-polarised) to 2.8 min (47 atoms, 180 k-points, spin-polarised) on 16 vCPUs (AMD EPYC), summing to 5.5 min.", "r²SCAN single point, 2 runs (4 atoms): 6 s (288 k-points) and 17 s (2,160 k-points) on 4 vCPUs (AMD EPYC).", "Together these used 2.1 vCPU-hours.", "Its runs, timed or not, include those on the perfect crystal, but not any shared ones behind its element's energy."]}}